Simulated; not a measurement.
{"formula": "Nb3O7F", "space_group": "Cm", "property": "electric field gradients and quadrupole couplings", "method": {"name": "r²SCAN", "program": "dft", "known_error": "In our tests on 74 crystals, 83 quadrupole couplings of various elements lay typically 10% from the measured ones, and within 25% four times in five, though small ones can be far off."}, "notes": ["The gradients are for atoms at rest. Vzz is the tensor's principal value of largest size. A coupling is the size of eQVzz/h, for the isotope's tabulated quadrupole moment Q (Stone, IAEA, INDC(NDS)-0833, 2021). A site's number counts its element's sites in the structure's order.", "The remaining notes are on the crystal's structure and ground state.", "The gap in r²SCAN is typically 20 to 30% too narrow, by our tests."], "structure": {"cell": {"a": 10.667, "b": 6.418, "c": 3.943, "beta": 90.16}, "sites": [["Nb", "2a", 0, 0, 0], ["Nb", "2a", 0.3019, 0, 0.1137], ["Nb", "2a", 0.6045, 0, 0.0911], ["O", "2a", 0.302, 0, 0.5639], ["O", "2a", 0.6134, 0, 0.5434], ["O", "2a", 0.9913, 0, 0.5493], ["O", "4b", 0.1569, 0.192, 0.0439], ["O", "4b", 0.4475, 0.1922, 0.0556], ["F", "2a", 0.8024, 0, 0.0476]], "relaxed_in": "r²SCAN", "starting_structure": "a guess, made by putting other elements into another crystal's structure, and relaxing or resizing it with learned potentials"}, "values": {"sites": {"Nb1": {"Vzz_1e21_V_per_m2": 11.6, "asymmetry": 0.61, "Vzz_axis": "along a", "isotope": "93Nb", "quadrupole_coupling_size_MHz": 89.8, "highest_NQR_line_MHz": 14.5}, "Nb2": {"Vzz_1e21_V_per_m2": 13.4, "asymmetry": 0.18, "Vzz_axis": "along b", "isotope": "93Nb", "quadrupole_coupling_size_MHz": 104, "highest_NQR_line_MHz": 17.3}, "Nb3": {"Vzz_1e21_V_per_m2": 11.7, "asymmetry": 0.55, "Vzz_axis": "along a", "isotope": "93Nb", "quadrupole_coupling_size_MHz": 90.4, "highest_NQR_line_MHz": 14.7}, "O1": {"Vzz_1e21_V_per_m2": 1.68, "asymmetry": 0.29, "isotope": "17O", "quadrupole_coupling_size_MHz": 1.04, "highest_NQR_line_MHz": 0.307}, "O2": {"Vzz_1e21_V_per_m2": 1.11, "asymmetry": 0.25, "isotope": "17O", "quadrupole_coupling_size_MHz": 0.689, "highest_NQR_line_MHz": 0.204}, "O3": {"Vzz_1e21_V_per_m2": 1.11, "asymmetry": 0.43, "isotope": "17O", "quadrupole_coupling_size_MHz": 0.688, "highest_NQR_line_MHz": 0.2}, "O4": {"Vzz_1e21_V_per_m2": -4.62, "asymmetry": 0.55, "isotope": "17O", "quadrupole_coupling_size_MHz": 2.86, "highest_NQR_line_MHz": 0.815}, "O5": {"Vzz_1e21_V_per_m2": -4.72, "asymmetry": 0.56, "isotope": "17O", "quadrupole_coupling_size_MHz": 2.92, "highest_NQR_line_MHz": 0.831}, "F": {"Vzz_1e21_V_per_m2": 13.5, "asymmetry": 0.19}}}, "ground_state": {"method": "r²SCAN", "program": "dft", "energy_above_hull_meV_per_atom": 1, "magnetic_order": "none"}, "notes_on_the_results": {"notes": ["By Löwdin's projections, Nb1's d orbitals hold 2.95 electrons, and dxy + dx²−y² − (dxz + dyz)/2 − dz² is +0.15, with z along the axis of Vzz; Nb2's d orbitals hold 2.97 electrons, and dxy + dx²−y² − (dxz + dyz)/2 − dz² is +0.20, with z along the axis of Vzz; Nb3's d orbitals hold 2.95 electrons, and dxy + dx²−y² − (dxz + dyz)/2 − dz² is +0.14, with z along the axis of Vzz. These counts move charge from anions to cations, so they compare only between sites with like neighbours, and to about 0.03 electron. A positive imbalance makes Vzz more positive, but uneven p orbitals, which aren't counted, often outweigh it."]}, "run_times": {"this_property": ["r²SCAN single point with electric field gradients (11 atoms, 288 k-points): 26 s on 4 vCPUs (AMD EPYC).", "r²SCAN single point (11 atoms, 288 k-points): 27 s on 4 vCPUs (AMD EPYC).", "Together these used 3.5 vCPU-minutes."]}}